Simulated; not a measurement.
{"formula": "Ag2Au3Sn2", "space_group": "C2/m", "property": "Mössbauer parameters", "of": {"nucleus": "197Au"}, "method": {"name": "r²SCAN", "program": "dft", "known_error": "Those of linear gold(I) were 11 to 38% too small, and those of square-planar gold(III) up to 1.9 mm/s off, most of all where the measured one is near zero."}, "notes": ["Spin–orbit coupling is left out, which can move the gradients at and beside Au and Sn. In our tests it moved some heavy elements' by next to nothing, and Bi's in Bi₂Se₃ by over half."], "structure": {"cell": {"a": 11.701, "b": 3.851, "c": 6.673, "beta": 109.57}, "sites": [["Ag", "4i", 0.4179, 0, 0.2753], ["Au", "2a", 0, 0, 0], ["Au", "4i", 0.1182, 0, 0.4343], ["Sn", "4i", 0.3033, 0, 0.8208]], "relaxed_in": "r²SCAN", "starting_structure": "a calculated one from the Alexandria database"}, "values": {"sites": {"Au1": {"isomer_shift_mm_per_s": null, "quadrupole_splitting_mm_per_s": -2.36, "Vzz_1e21_V_per_m2": -22.2, "asymmetry": 0.12, "Vzz_axis": "towards a neighbouring Au"}, "Au2": {"isomer_shift_mm_per_s": null, "quadrupole_splitting_mm_per_s": -1.88, "Vzz_1e21_V_per_m2": -17.6, "asymmetry": 0.14, "Vzz_axis": "towards a neighbouring Au"}}}, "ground_state": {"method": "r²SCAN", "program": "dft", "energy_above_hull_meV_per_atom": 88, "magnetic_order": "none"}, "notes_on_the_results": {"notes": ["The parameters are for atoms at rest. Velocities are for the γ ray of 77.3 keV. The splitting has the sign of eQVzz, for the ground level's tabulated quadrupole moment Q of +547 mb (Stone, IAEA, INDC(NDS)-0833, 2021). A site's number counts its element's sites in the structure's order.", "At Au1 the isomer shift comes out as +2.18 mm/s.", "At Au2 the isomer shift comes out as +2.06 mm/s.", "By Löwdin's projections in the DFT code, Au1's d orbitals hold 9.70 electrons, and dxy + dx²−y² − (dxz + dyz)/2 − dz² is +0.04, with z along the axis of Vzz; Au2's d orbitals hold 9.71 electrons, and dxy + dx²−y² − (dxz + dyz)/2 − dz² is +0.05, with z along the axis of Vzz. These counts move charge from anions to cations, so they compare only between sites with like neighbours, and to about 0.03 electron. A positive imbalance makes Vzz more positive, but uneven p orbitals, which aren't counted, often outweigh it.", "The isomer shift is against a source in Pt, from the density at the nucleus by a straight line that is fitted to the measured shifts of 12 sites. It misses those by nearly a fifth of their range, so the shift isn't given as a value."]}, "run_times": {"this_property": ["r²SCAN single point with electric field gradients (7 atoms, 2,916 k-points): 86 s on 16 vCPUs (Intel Xeon).", "r²SCAN single point with electric field gradients on a coarser k-mesh as a check (7 atoms, 1,470 k-points): 2.0 min on 4 vCPUs (Intel Xeon).", "r²SCAN single point (7 atoms, 720 k-points): 19 s on 16 vCPUs (AMD EPYC).", "Together these used 36 vCPU-minutes."]}}